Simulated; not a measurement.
{"formula": "SiS2", "space_group": "Ibam", "property": "vacancy", "of": {"defect": "S vacancy", "charge": 0}, "method": {"name": "r²SCAN+rVV10 supercell, relaxed in a fixed cell", "program": "dft", "known_error": "In 25 pure metals the vacancy's energy was 0.3 eV from the measured one on average and up to 1.1 eV off, and five vacancies other than O's in compounds with a gap were 0.2 to 1.1 eV too low; no alloy or metallic compound was checked, and of magnetic compounds only two oxides, whose O vacancies were 0.3 and 0.9 eV too high."}, "notes": ["It is in a supercell of 72 atoms that repeats every 11.0 Å.", "In the compound the chemical potential of S is at most its element's, and wherever it is lower, the vacancy costs less by as much.", "Only the neutral defect was calculated, though in a crystal with a gap a charged one may cost less.", "The remaining notes are on the crystal's structure and ground state.", "The crystal lies 7 meV per atom above another structure of this formula, one from the Materials Project in space group P2_1/c, whose strongest bonds, judged by their lengths, form layers.", "A real form can lie above another if it is made at high pressure or temperature. DFT can also misrank two forms, as r²SCAN puts rutile above anatase, and hcp Co above bcc.", "The gap in r²SCAN+rVV10 is typically 20 to 30% too narrow, by our tests."], "structure": {"cell": {"a": 5.538, "b": 9.543, "c": 5.524}, "sites": [["Si", "4a", 0, 0, 0.25], ["S", "8j", 0.2109, 0.1184, 0]], "relaxed_in": "r²SCAN+rVV10", "starting_structure": "a measured one from the Crystallography Open Database"}, "values": {"formation_energy_with_its_atom_put_in_its_element_eV": 2.63, "the_same_with_no_atom_moved_eV": 3.43, "element_as": "orthorhombic S₈ (space group Fddd)", "change_of_net_moment_muB": 0.0}, "ground_state": {"method": "r²SCAN+rVV10", "program": "dft", "energy_above_hull_meV_per_atom": 7, "magnetic_order": "none"}, "notes_on_the_results": {"notes": ["Relaxing moves the nearest atoms: 2 Si by 0.04 Å outwards on average. The only distance that shortens by 0.4 Å or more, to under 3.6 Å, is Si–Si, from 2.76 to 2.32 Å.", "The crystal's gap in r²SCAN+rVV10 is 3.09 eV, and the vacancy leaves no level deep in it, and no free electrons or holes. Its filled levels lie in the valence band or near it, so any electrons that it frees have gone there.", "A learned potential (PET-OMat) gave DFT its first guess, and found no other low minimum by pushing the atoms around this vacancy. From the undistorted crystal, DFT reached the same energy."]}, "run_times": {"this_property": ["The learned potential PET-OMat, relaxations of a supercell with a vacancy (71 atoms, 1 defect position): 52 s on 16 vCPUs (Intel Xeon).", "r²SCAN+rVV10 relaxation in a fixed cell, 3 runs (4 k-points): from 81 s (72 atoms, 4 steps) to 2.3 min (71 atoms, 7 steps) on 16 vCPUs (AMD EPYC), summing to 5.4 min.", "r²SCAN+rVV10 single point, 7 runs: from 51 s (71 atoms, 4 k-points) to 2.4 min (71 atoms, 4 k-points, spin-polarised) on 16 vCPUs, summing to 9.3 min.", "r²SCAN+rVV10 single point, 2 runs (6 atoms): 6 s (48 k-points) and 10 s (192 k-points) on 4 vCPUs (AMD EPYC).", "Together these used 4.2 vCPU-hours.", "Its runs, timed or not, include those on the perfect crystal, but not any shared ones behind its element's energy."]}}